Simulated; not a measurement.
{"formula": "SrMg14VO16", "space_group": "Pmmm", "property": "relaxed structure and formation energy", "method": {"name": "r²SCAN+U (U = 1 eV on V)", "program": "dft", "known_error": "On oxides and halides with a U in our tests, it missed measured formation enthalpies by 0.03 eV per atom and volumes by 1% on average. Its competing phases and elements may have used any of our builds. Put on one zero, their energies agreed within 0.13 meV per atom in nine of ten, but about one magnetic run in fifty ended in another state."}, "notes": ["A learned potential took the relaxation's first steps, and DFT finished it. No distortion of lower symmetry was looked for, except any that an order of spins or orbitals brings, so the crystal may be unstable against one.", "The hull is built from a list of measured and predicted phases of these elements, in the same method. Most of those were relaxed by a learned potential and then loosely by DFT, which in a few left the potential's cell as it was.", "The energies of the metals with a U, and of O₂, F₂ and Cl₂, each have a shift that is fitted to measured formation enthalpies.", "A label such as Mg1 counts that element's sites, in the structure's order.", "The formation energy is relative to fcc Sr (ferromagnetic in r²SCAN, unlike the real metal; the moments lower that metal by about 8 meV per Sr atom), hcp Mg, V's fitted energy and O₂'s fitted energy.", "In our tests on oxides, the gap in r²SCAN with a U missed measured ones by 0.5 eV on average, and was about as often too wide as too narrow.", "r²SCAN+U can choose the wrong magnetic order, or give one to a crystal that really has none."], "caution": "Some of these results are doubtful; see the notes after them.", "values": {"formation_energy_eV_per_atom": -2.884, "energy_above_hull_meV_per_atom": 112, "band_gap_eV": 1.64, "density_g_per_cm3": 3.82, "volume_Å3_per_atom": 9.99, "magnetic_order": "antiferromagnetic", "kind_of_order_is_decided_in_this_method": true, "net_moment_μB_per_formula_unit": 0.0, "dimensions_of_bonding": 3, "is_polar": false, "nearest_neighbours_Å": {"Mg–O": 1.94, "V–O": 2.02, "Sr–O": 2.17}, "neighbours": {"Sr": "6 O (2 at 2.17, 2 at 2.29 and 2 at 2.33 Å) [SrO₆ octahedron]", "Mg1 and Mg2": "6 O at 1.94 to 2.20 Å [MgO₆ octahedron, uneven bonds]", "Mg3, Mg4, Mg5, Mg6 and Mg7": "6 O at 2.06 to 2.23 Å [MgO₆ octahedron, angles 86 to 96°]", "V": "6 O (2 at 2.02, 2 at 2.17 and 2 at 2.20 Å) [VO₆ octahedron]", "O1": "2 Sr at 2.17 Å and 4 Mg (2 at 2.22 and 2 at 2.23 Å)", "O2": "4 Mg (2 at 2.08 and 2 at 2.15 Å) and 2 V at 2.17 Å", "O3, O4, O8 and O9": "6 Mg at 2.06 to 2.20 Å", "O5": "5 Mg (1 at 1.94, 2 at 2.17 and 2 at 2.20 Å) and 1 Sr at 2.33 Å", "O6": "5 Mg (1 at 2.08, 2 at 2.11 and 2 at 2.17 Å) and 1 V at 2.20 Å", "O7": "1 V at 2.02 Å, 4 Mg (2 at 2.17 and 2 at 2.19 Å) and 1 Sr at 2.29 Å"}, "shortest_distances_of_other_pairs_Å": {"Mg–Mg": 2.97, "Mg–V": 3.01, "Sr–Mg": 3.1}, "lowest_mixture_of_other_formulas": [{"formula": "MgO", "space_group": "Fm-3m", "share_of_atoms": 0.875, "formation_energy_eV_per_atom": -3.047, "structure_is_from": "the Materials Project"}, {"formula": "Sr3V2O6", "space_group": "R-3c", "share_of_atoms": 0.115, "formation_energy_eV_per_atom": -2.885, "structure_is_by_analogy": true}, {"formula": "V", "share_of_atoms": 0.01}], "energy_above_that_mixture_meV_per_atom": 112}, "structure": {"cell": {"a": 4.341, "b": 8.545, "c": 8.62}, "sites": [["Sr", "1a", 0, 0, 0], ["Mg", "1e", 0, 0.5, 0], ["Mg", "1g", 0, 0.5, 0.5], ["Mg", "2o", 0.5, 0.2595, 0], ["Mg", "2p", 0.5, 0.2517, 0.5], ["Mg", "2s", 0.5, 0, 0.2583], ["Mg", "2t", 0.5, 0.5, 0.2514], ["Mg", "4u", 0, 0.2556, 0.255], ["V", "1c", 0, 0, 0.5], ["O", "1b", 0.5, 0, 0], ["O", "1d", 0.5, 0, 0.5], ["O", "1f", 0.5, 0.5, 0], ["O", "1h", 0.5, 0.5, 0.5], ["O", "2m", 0, 0.2725, 0], ["O", "2n", 0, 0.2569, 0.5], ["O", "2q", 0, 0, 0.2655], ["O", "2r", 0, 0.5, 0.2548], ["O", "4v", 0.5, 0.25, 0.2507]], "relaxed_in": "r²SCAN+U (U = 1 eV on V)", "before_relaxation": {"source": "a calculated one from the Materials Project", "space_group": "Pmmm", "cell": {"a": 4.396, "b": 8.645, "c": 8.727}, "sites": [["Sr", "1a", 0, 0, 0], ["Mg", "1e", 0, 0.5, 0], ["Mg", "1g", 0, 0.5, 0.5], ["Mg", "2o", 0.5, 0.2592, 0], ["Mg", "2p", 0.5, 0.2517, 0.5], ["Mg", "2s", 0.5, 0, 0.2579], ["Mg", "2t", 0.5, 0.5, 0.2514], ["Mg", "4u", 0, 0.2557, 0.255], ["V", "1c", 0, 0, 0.5], ["O", "1b", 0.5, 0, 0], ["O", "1d", 0.5, 0, 0.5], ["O", "1f", 0.5, 0.5, 0], ["O", "1h", 0.5, 0.5, 0.5], ["O", "2m", 0, 0.2722, 0], ["O", "2n", 0, 0.2572, 0.5], ["O", "2q", 0, 0, 0.2645], ["O", "2r", 0, 0.5, 0.2548], ["O", "4v", 0.5, 0.2498, 0.2506]]}}, "notes_on_the_results": {"notes": ["Through its 6 O, Sr shares edges with 12 Mg, and corners with 2 Sr (Sr–O–Sr 180°), 2 Mg and 2 V. Through its 6 O, each Mg shares edges with 0 to 2 Sr, 8 to 12 Mg and 0 to 2 V, and corners with 0 to 2 Sr, 4 to 6 Mg (Mg–O–Mg 173 to 180°) and 0 to 2 V. Through its 6 O, V shares edges with 12 Mg, and corners with 2 Sr, 2 Mg and 2 V (V–O–V 180°).", "Another structure of this formula, one from the Materials Project in space group P4/mmm, lies 4 meV per atom below the crystal, which counts as a tie, and has nearly the same volume.", "The lowest calculated mixture of competing phases rests on the fitted energy of V, with which that metal's compounds are usually off by 0.1 eV for each of its atoms, and seldom by over 0.3. Alloys and other metal-rich compounds of V are left out in r²SCAN+U, and one of them might lower the mixture.", "Occupations of the d shells' natural orbitals, out of 1 for each spin, with U = 1 eV on V: V, majority 0.99 × 2, 0.98, 0.18, 0.14 and minority 0.16, 0.12, 0.06, 0.05 × 2.", "Whether the band gap is direct is left open, since the calculated cell, of 64 atoms, is nearly 32 copies of a smaller one, whose bands it folds together."]}, "run_times": {"relaxation_and_ground_state": ["The learned potential PET-OMat, first guess at the structure, which DFT may not use (32 atoms): 11 s on 4 vCPUs (Intel Xeon).", "r²SCAN+U single point, 4 runs (32 atoms): from 10 s (24 k-points, light settings) to 26 s (32 k-points, spin-polarised, light settings) on 4 vCPUs, summing to 78 s.", "r²SCAN+U single point, 10 runs (spin-polarised): from 8 s (64 atoms, 12 k-points, light settings) to 25 s (64 atoms, 81 k-points) on 16 vCPUs (AMD EPYC), summing to 2.2 min.", "r²SCAN+U relaxation (32 atoms, 32 k-points, spin-polarised, 5 steps): 14 s on 16 vCPUs (AMD EPYC).", "r²SCAN+U single point with band energies, 2 runs (64 atoms, 81 k-points, spin-polarised): 42 s (bands at 9 k-points) and 57 s (bands at 33 k-points) on 16 vCPUs (AMD EPYC).", "Together these used 71 vCPU-minutes."]}}